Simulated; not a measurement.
{"title": "an adsorbed WO₂F taking F from the terrace, and leaving as WO₂F₂, on W(110) with 4 F on the cell's terrace", "sort": "a metal adatom's uptake of a ligand, and its desorption", "process": "chemical etching, by neutral molecules or atoms in a vacuum, with no ions, light or solvent", "equation": "*WO₂F + *F → WO₂F₂(g)", "notation": "A star marks an atom or group that is bound to the metal, and (g) one molecule in the gas. The adatom is written with every ligand that touches it, whether or not that also touches the terrace.", "surface": "W(110), with one W adatom as *WO₂F, and 4 further F on the terrace in each cell (3.5 per nm²). A learned potential relaxed 240 arrangements, and DFT 3 of the lowest that have just those ligands on the adatom, a further F near it and a whole terrace. The lowest that kept those ligands and the terrace in DFT began the search for paths. But the energies count from a form that r²SCAN+rVV10 puts about 0.14 eV lower. It came from a later check, which compared the minima that DFT had already met with any new ones that a learned potential proposed and DFT relaxed, with the further F at any distance. Another may be lower still.", "series": [{"series": "A metal's adatom takes a ligand from the terrace and desorbs (the element that it takes: F; the atoms of that element that it already has: 1; its other ligands, which are O atoms: 2; the atoms of that element on the cell's terrace: 4)", "what_changes": "the metal and its face", "here": "W on W(110)"}, {"series": "A metal's adatom takes a ligand from the terrace and desorbs (the metal and its face: W on W(110); the atoms of that element that it already has: 1; its other ligands, which are O atoms: 2; the atoms of that element on the cell's terrace: 4)", "what_changes": "the element that it takes", "here": "F"}, {"series": "A metal's adatom takes a ligand from the terrace and desorbs (the metal and its face: W on W(110); the element that it takes: F; its other ligands, which are O atoms: 2; the atoms of that element on the cell's terrace: 4)", "what_changes": "the atoms of that element that it already has", "here": 1}, {"series": "A metal's adatom takes a ligand from the terrace and desorbs (the metal and its face: W on W(110); the element that it takes: F; the atoms of that element that it already has: 1; the atoms of that element on the cell's terrace: 4)", "what_changes": "its other ligands, which are O atoms", "here": 2}, {"series": "A metal's adatom takes a ligand from the terrace and desorbs (the metal and its face: W on W(110); the element that it takes: F; the atoms of that element that it already has: 1; its other ligands, which are O atoms: 2)", "what_changes": "the atoms of that element on the cell's terrace", "here": 4}], "method": {"slab": "The slab was cut from the bulk crystal, with 4 atomic layers. The lowest 2 are held at the bulk's places. For this record DFT relaxed all but the 32 held atoms of the slab's 72 (W₆₅O₂F₅), in a periodic cell of 10.95 by 10.95 Å at 109° (1.13 nm²) that is 22.5 Å high.", "dft": "Plane-wave PAW DFT, with a cutoff of 570 eV (around which the plane waves fade out), a 3×3 mesh of k-points centred on Γ, Gaussian smearing of 0.2 eV and a dipole correction. Each gas is one molecule in a box, at the same cutoff. Structures were converged on r²SCAN+rVV10's own forces, to 0.03 eV/Å unless a doubt says otherwise, by our optimiser, in which a learned potential only chooses the next point. Each energy is then a single point with a search for lower electronic states, magnetic ones included. The values in rev-vdW-DF2 and RPBE are such single points on r²SCAN+rVV10's structures, and not those methods' own minima or saddles. RPBE has no dispersion term, so can put a state that dispersion binds, as it does a large adsorbed molecule, far too high.", "search": "Paths were searched with the potential PET-MAD (PET-MAD-S 1.6, learned from r²SCAN without spin), with D3(BJ) added. From 4 choices of reacting atoms it relaxed 396 poses with the bonds half made, tried to climb from 48 of them to saddles, and drove the bonds from 40 other starts, and found 48 paths, repeats included. The choices were of these sorts: with F pulled along the terrace; with F pulled off the terrace. 7 of the lowest paths were then tried in DFT. Each saddle has a negative curvature in DFT, and was followed down on both sides. A lower path, or another reaction altogether, may exist. Beside those counts, a second search from 63 new starts, with another learned potential, offered DFT two further paths. The path from those searches leaves out a move of over 1 Å on the terrace. So a learned potential tried 260 hops, turns and uptakes, in search of a whole route, with any minima that the terrace's symmetry or an exchange of like atoms relates taken as one. DFT sized 3 routes, by a few steps of relaxation at new minima, and across the proposed modes of new saddles. The record gives the best that DFT then followed, with each saddle converged and followed down on both sides. Not every saddle's vibrations were calculated, and at those without, only a few directions were tested for a second negative curvature.", "zero_point_terms": "They are harmonic, from the vibrations of 9 atoms at and around the reacting bonds, with all the others held.", "warnings": "The optimiser's points go through the program's interface for dynamics, which can warn of a trajectory's energy whenever the search jumps to an unrelated structure. A real change of electronic state at a given structure shows against its single point, and is then listed as a doubt."}, "known_errors": ["This sort of step hasn't been checked against measurements. In a related check of 14 measured bonds of H, O, Cl and I atoms to metals, r²SCAN+rVV10 overbound by a mean 12% (28% in the four with a halogen), where RPBE erred by 5%.", "In 25 such steps whose site and path were searched again, from other seeds and harder, the barrier moved by a mean 0.09 eV (16%). It fell by 0.1 to 0.2 eV in four, and rose by 0.1 to 0.5 eV in six. ", "Energies are electronic ones, extrapolated to no smearing, with no zero-point, thermal or entropy terms and no spin–orbit coupling. They hold for this slab and coverage, and the slab's size wasn't varied for this case.", "The adatom stands for one that a step edge, an ion or earlier etching has supplied, and the cost of making it isn't included. Real metals often etch through a thicker reacted layer, or as dimers and trimers, which weren't calculated."], "reacting_bonds": {"mechanism_searched": "The adatom binds one more F, which may also stay bound to the terrace. The path ends at the adsorbed WO₂F₂, if that has a minimum, and the desorption is then given only as an energy.", "bonds_to_form": ["W65–F70"], "bonds_free_to_break_or_stay": ["W58–F70", "W62–F70"]}, "outcome": "4 saddles were found on the path. The step's largest rise is from the surface before the step to the products apart. The barrier's saddle is that of the approach across the terrace, with the new bond's atoms still 3.3 Å apart. At the path's end the new ligand is on 1 terrace atom.", "values": [{"quantity": "barrier", "definition": "The energy of saddle 4 less that of the surface before the step. It's the path's largest rise from a minimum to a later saddle. Each method takes its own largest such value, among the sound states that it calculated, so in RPBE it's from the surface before the step to saddle 2.", "eV": {"r²SCAN+rVV10": 0.54, "rev-vdW-DF2": 0.43}, "zero_point_term_to_add_eV": {"r²SCAN+rVV10": 0.0}}, {"quantity": "reverse barrier", "definition": "The energy of saddle 4 less that of the path's end. It's the largest such rise on the way back from the path's end, from a minimum that has the new bond, and before any clearly lower one that lacks it. Each method takes its own largest such value, among the sound states that it calculated, so in RPBE it's from the path's end to saddle 2.", "eV": {"r²SCAN+rVV10": 0.31, "rev-vdW-DF2": 0.27, "RPBE": 0.32}, "agreement": "The slab's 2 methods with dispersion span 0.04 eV, or 13% of r²SCAN+rVV10's value.", "zero_point_term_to_add_eV": {"r²SCAN+rVV10": -0.02}}, {"quantity": "largest rise", "definition": "Each method's own largest rise from one state to a later one, between the reactants and the products, among the states that it calculated. In r²SCAN+rVV10 it's from the surface before the step to the products apart.", "eV": {"r²SCAN+rVV10": 4.63, "rev-vdW-DF2": 3.95, "RPBE": 2.33}, "agreement": "The slab's 2 methods with dispersion span 0.68 eV, or 15% of r²SCAN+rVV10's value.", "zero_point_term_to_add_eV": {"r²SCAN+rVV10": 0.0}}, {"quantity": "reaction energy", "definition": "The energy of the products apart less that of the surface before the step. It's negative where the step releases energy. The surface after is the lowest of 3 relaxed forms.", "eV": {"r²SCAN+rVV10": 4.63, "rev-vdW-DF2": 3.95, "RPBE": 2.33}, "agreement": "The slab's 2 methods with dispersion agree on the sign, and span 0.68 eV, or 15% of r²SCAN+rVV10's value. RPBE, without dispersion, has the same sign as r²SCAN+rVV10.", "zero_point_term_to_add_eV": {"r²SCAN+rVV10": 0.0}}, {"quantity": "reaction energy before anything leaves", "definition": "The energy of the path's end less that of the surface before the step. The path's end may not be the adsorbed product's lowest form.", "eV": {"r²SCAN+rVV10": 0.23, "RPBE": 0.01}, "zero_point_term_to_add_eV": {"r²SCAN+rVV10": 0.01}}, {"quantity": "desorption energy of what leaves", "definition": "The energy of the products apart less that of the path's end. It includes the surface's relaxation afterwards, and no barrier to it was searched for. The path's end may not be the adsorbed product's lowest form.", "eV": {"r²SCAN+rVV10": 4.4, "rev-vdW-DF2": 3.8, "RPBE": 2.32}, "agreement": "The slab's 2 methods with dispersion agree on the sign, and span 0.60 eV, or 14% of r²SCAN+rVV10's value. RPBE, without dispersion, has the same sign as r²SCAN+rVV10.", "zero_point_term_to_add_eV": {"r²SCAN+rVV10": -0.01}}], "rate_constants": {"about": "log₁₀ of rates in s⁻¹ over one saddle at one site, by harmonic transition-state theory. Each takes its method's energies, and r²SCAN+rVV10's quantum vibrations of the atoms that the zero-point terms cover, with those under 50 cm⁻¹ raised to that. The spread is that of the methods with dispersion. It isn't the whole error, since tunnelling, other paths, anharmonic motion and the other atoms' entropy are left out. None is given where a barrier is too low for the theory, or from a molecule that the method binds by under 3kT. They haven't been checked against measurements, and aren't rates of growth or etching.", "tables": [{"of": "From the surface before the step over saddle 4. The products lie above this saddle, so the whole step can be far slower. In RPBE another of the path's rises is larger, so there the step can be slower than this.", "rates": [{"celsius": 25, "log10_per_second": {"r²SCAN+rVV10": 3.9, "rev-vdW-DF2": 5.9, "RPBE": 10.2}, "spread_in_decades": 2.0}, {"celsius": 250, "log10_per_second": {"r²SCAN+rVV10": 7.9, "rev-vdW-DF2": 9.0, "RPBE": 11.5}, "spread_in_decades": 1.1}, {"celsius": 600, "log10_per_second": {"r²SCAN+rVV10": 10.0, "rev-vdW-DF2": 10.7, "RPBE": 12.2}, "spread_in_decades": 0.7}]}, {"of": "Backwards from the path's end over saddle 4. In RPBE another of the path's rises is larger, so there the step can be slower than this.", "rates": [{"celsius": 25, "log10_per_second": {"r²SCAN+rVV10": 7.9, "rev-vdW-DF2": 8.6, "RPBE": 10.4}, "spread_in_decades": 0.7}, {"celsius": 250, "log10_per_second": {"r²SCAN+rVV10": 10.2, "rev-vdW-DF2": 10.6, "RPBE": 11.6}, "spread_in_decades": 0.4}, {"celsius": 600, "log10_per_second": {"r²SCAN+rVV10": 11.4, "rev-vdW-DF2": 11.6, "RPBE": 12.2}, "spread_in_decades": 0.2}]}]}, "notes": ["Where two minima follow each other on the path, the saddle between them wasn't located. They can differ in conformation or in bonding.", "In the surface after the step the other adsorbed F atoms are in the lowest arrangement that was relaxed for this record, so the energies to the gas include their rearranging.", "A separate search found no form of the adsorbed product that lies more than 0.05 eV below the path's end in r²SCAN+rVV10."], "states": {"about": "All of these are r²SCAN+rVV10's, unless a key names another method. An atom's number is its place in the cell, and a bonded neighbour is any atom within about 1.3 times the sum of the covalent radii, which at a saddle can be a mere contact. Energies count from the surface before the step, with any arriving gas far away. An imaginary wavenumber is from DFT's curvature along a direction that the optimiser's model gave, so its size is a lower limit. Where a molecule has no bound empty level, its LUMO is a state of its box. A d band's centre is taken from 10 eV below the Fermi level to 5 eV above. The dipole is the whole cell's, and is positive where its positive end is on top.", "in_order": [{"state": "the surface before the step", "is": "a minimum", "energy_eV": 0.0, "lengths_Å": {"W65–F70": 4.33, "W58–F70": 2.13, "W62–F70": 3.24}, "bonded_neighbours_Å": {"W58": "F69 2.09, F70 2.13, 9 W at 2.58 to 3.23", "W62": "O67 2.09, 11 W at 2.58 to 3.22", "W65": "O66 1.81, O67 2.20, F68 1.88, W50 2.58, W61 2.60, W49 2.84, W62 3.09", "F70": "W57 2.08, W58 2.13"}, "bader_charges_e": {"W58": 0.51, "W62": 0.4, "W65": 1.43, "F70": -0.7}, "work_function_eV": 5.36, "d_band_centres_from_the_fermi_level_eV": {"W58": -0.37, "W62": -0.51, "W65": -0.48}, "dipole_e_Å": -0.17}, {"state": "the path's start", "is": "a minimum", "energy_eV": 0.0, "lengths_Å": {"W65–F70": 4.33, "W58–F70": 2.13, "W62–F70": 3.24}}, {"state": "saddle 1", "is": "a saddle", "energy_eV": 0.21, "lengths_Å": {"W65–F70": 4.09, "W58–F70": 2.14, "W62–F70": 3.22}, "angles_deg": {"W58–F70–W65": 102, "W62–F70–W65": 49}, "imaginary_wavenumber_per_cm": 30, "bonded_neighbours_Å": {"W58": "F69 2.09, F70 2.14, 10 W at 2.61 to 3.42", "W62": "O67 2.11, 11 W at 2.61 to 3.24", "W65": "O66 1.84, O67 1.91, F68 1.87, W61 2.50, W50 2.84, W49 2.86, W62 3.11", "F70": "W57 2.08, W58 2.14"}, "bader_charges_e": {"W58": 0.51, "W62": 0.38, "W65": 1.67, "F70": -0.71}, "work_function_eV": 5.23, "dipole_e_Å": -0.09, "other_bonds_since_the_reactants": "W51–O67 parted"}, {"state": "intermediate 1", "is": "a minimum", "energy_eV": 0.21, "lengths_Å": {"W65–F70": 3.99, "W58–F70": 2.15, "W62–F70": 3.2}, "other_bonds_since_the_reactants": "W51–O67 parted"}, {"state": "saddle 2", "is": "a saddle", "energy_eV": 0.37, "lengths_Å": {"W65–F70": 3.45, "W58–F70": 2.08, "W62–F70": 2.36}, "angles_deg": {"W58–F70–W65": 137, "W62–F70–W65": 62}, "imaginary_wavenumber_per_cm": 63, "bonded_neighbours_Å": {"W58": "F70 2.08, F69 2.29, F71 2.30, 10 W at 2.69 to 3.21", "W62": "O67 2.18, F70 2.36, 11 W at 2.69 to 3.22", "W65": "O66 1.82, O67 1.88, F68 1.86, W61 2.49, W49 2.90, W50 3.02, W62 3.13", "F70": "W58 2.08, W62 2.36, W57 2.44"}, "bader_charges_e": {"W58": 0.54, "W62": 0.48, "W65": 1.75, "F70": -0.72}, "work_function_eV": 4.94, "dipole_e_Å": 0.09, "other_bonds_since_the_reactants": "W58–F71 and W63–F69 formed, and W51–O67 parted"}, {"state": "intermediate 2", "is": "a minimum", "energy_eV": 0.3, "lengths_Å": {"W65–F70": 3.57, "W58–F70": 2.1, "W62–F70": 2.16}, "other_bonds_since_the_reactants": "W58–F71 and W63–F69 formed, and W51–O67, W57–F70 and W58–F69 parted"}, {"state": "saddle 3", "is": "a saddle", "lengths_Å": {"W65–F70": 3.52, "W58–F70": 2.11, "W62–F70": 2.13}, "angles_deg": {"W58–F70–W65": 129, "W62–F70–W65": 61}, "imaginary_wavenumber_per_cm": 75, "bonded_neighbours_Å": {"W58": "F70 2.11, F71 2.17, 10 W at 2.70 to 3.31", "W62": "F70 2.13, O67 2.22, 11 W at 2.72 to 3.23", "W65": "O66 1.81, O67 1.87, F68 1.86, W61 2.50, W49 2.92, W50 3.03, W62 3.12", "F70": "W58 2.11, W62 2.13"}, "bader_charges_e": {"W58": 0.49, "W62": 0.57, "W65": 1.77, "F70": -0.71}, "work_function_eV": 5.05, "dipole_e_Å": 0.03, "other_bonds_since_the_reactants": "W58–F71 and W63–F69 formed, and W51–O67, W53–F71, W57–F70 and W58–F69 parted"}, {"state": "intermediate 3", "is": "a minimum", "energy_eV": 0.31, "lengths_Å": {"W65–F70": 3.46, "W58–F70": 2.12, "W62–F70": 2.12}, "other_bonds_since_the_reactants": "W58–F71 and W63–F69 formed, and W51–O67, W53–F71, W57–F70 and W58–F69 parted"}, {"state": "intermediate 4", "is": "a minimum", "energy_eV": 0.39, "lengths_Å": {"W65–F70": 3.73, "W58–F70": 2.12, "W62–F70": 2.12}, "other_bonds_since_the_reactants": "W58–F71 and W63–F69 formed, and W51–O67, W53–F71, W57–F70, W58–F69 and W62–O67 parted"}, {"state": "saddle 4", "is": "a saddle", "energy_eV": 0.54, "lengths_Å": {"W65–F70": 3.31, "W58–F70": 2.61, "W62–F70": 1.98}, "angles_deg": {"W58–F70–W65": 130, "W62–F70–W65": 74}, "imaginary_wavenumber_per_cm": 143, "bonded_neighbours_Å": {"W58": "F71 2.09, F69 2.49, 10 W at 2.66 to 3.32", "W62": "F70 1.98, 11 W at 2.67 to 3.35", "W65": "O66 1.81, O67 1.83, F68 1.86, W61 2.59, W49 2.86, W50 2.90, W62 3.35", "F70": "W62 1.98"}, "bader_charges_e": {"W58": 0.45, "W62": 0.49, "W65": 1.79, "F70": -0.7}, "work_function_eV": 5.2, "dipole_e_Å": -0.07, "other_bonds_since_the_reactants": "W58–F71 and W63–F69 formed, and W51–O67, W53–F71, W57–F70 and W62–O67 parted"}, {"state": "the path's end", "is": "a minimum", "energy_eV": 0.23, "lengths_Å": {"W65–F70": 2.18, "W58–F70": 3.55, "W62–F70": 2.08}, "bonded_neighbours_Å": {"W58": "F71 2.30, F69 2.31, 10 W at 2.65 to 3.21", "W62": "F70 2.08, 11 W at 2.65 to 3.24", "W65": "O66 1.86, O67 1.88, F68 1.86, F70 2.18, W61 2.58, W50 2.85, W49 2.88, W62 3.10", "F70": "W62 2.08, W65 2.18"}, "bader_charges_e": {"W58": 0.3, "W62": 0.46, "W65": 1.88, "F70": -0.73}, "work_function_eV": 5.29, "dipole_e_Å": -0.13, "other_bonds_since_the_reactants": "W58–F71 and W63–F69 formed, and W51–O67, W57–F70 and W62–O67 parted"}, {"state": "the surface after the step", "is": "a minimum", "bonded_neighbours_Å": {"W58": "F69 2.16, 10 W at 2.70 to 3.23", "W62": "10 W at 2.62 to 3.12"}, "bader_charges_e": {"W58": 0.23, "W62": -0.02}, "work_function_eV": 5.1, "dipole_e_Å": -0.01}, {"state": "the leaving gas", "is": "a molecule of WO₂F₂", "lengths_Å": {"W65–F70": 1.84}, "bonded_neighbours_Å": {"W65": "O67 1.70, O66 1.70, F70 1.84, F68 1.84", "F70": "W65 1.84"}, "bader_charges_e": {"W65": 2.97, "F70": -0.62}, "homo_lumo_gap_eV": {"r²SCAN+rVV10": 5.15}}]}, "structures": {"about": "Positions in Å of the reacting groups and the atoms that hold them, with the vacuum along +z. The minima and saddles are r²SCAN+rVV10's. The slab is periodic in its plane, so two bonded atoms may be printed a cell apart.", "the path's start": "W49 3.60 5.07 12.81; W50 2.83 7.75 12.56; W51 1.75 10.31 12.76; W57 -1.80 5.19 12.71; W58 -2.57 7.84 12.77; W61 0.86 5.22 12.66; W62 0.01 7.86 12.66; W65 1.96 6.50 14.64; O66 3.37 5.36 14.80; O67 1.47 8.54 13.99; F68 0.90 6.89 16.14; F70 -2.36 6.39 14.32", "saddle 1": "W49 3.60 5.09 12.81; W50 2.80 7.76 12.59; W51 1.80 10.41 12.64; W57 -1.80 5.17 12.71; W58 -2.56 7.83 12.77; W61 0.84 5.14 12.62; W62 0.05 7.83 12.70; W65 1.76 6.18 14.70; O66 3.39 5.34 14.78; O67 1.41 8.02 14.30; F68 0.71 5.78 16.19; F70 -2.31 6.37 14.32", "saddle 2": "W49 3.66 5.13 12.82; W50 2.78 7.76 12.62; W51 1.78 10.40 12.63; W57 -1.76 5.11 12.65; W58 -2.69 7.74 12.71; W61 0.90 5.07 12.61; W62 0.09 7.72 12.77; W65 1.71 5.95 14.79; O66 3.44 5.38 14.82; O67 1.50 7.79 14.44; F68 0.65 5.24 16.14; F70 -1.56 6.93 14.26", "saddle 3": "W49 3.65 5.15 12.82; W50 2.77 7.77 12.63; W51 1.78 10.41 12.62; W57 -1.84 5.09 12.58; W58 -2.70 7.64 12.75; W61 0.84 5.11 12.61; W62 0.02 7.70 12.81; W65 1.68 5.96 14.81; O66 3.40 5.38 14.83; O67 1.53 7.79 14.45; F68 0.62 5.26 16.15; F70 -1.39 7.64 14.41", "saddle 4": "W49 3.68 5.10 12.79; W50 2.74 7.77 12.74; W51 1.77 10.37 12.63; W57 -1.86 5.12 12.60; W58 -2.74 7.62 12.77; W61 0.88 5.15 12.66; W62 -0.04 7.66 12.74; W65 1.92 5.98 14.88; O66 3.52 5.14 14.83; O67 2.43 7.74 14.74; F68 0.77 5.43 16.22; F70 -0.83 7.79 14.55", "the path's end": "W49 3.64 5.10 12.89; W50 2.78 7.80 12.70; W51 1.78 10.37 12.63; W57 -1.79 5.13 12.62; W58 -2.66 7.67 12.68; W61 0.90 5.14 12.62; W62 -0.01 7.67 12.79; W65 1.79 6.16 14.81; O66 3.42 5.26 14.84; O67 2.67 7.81 14.64; F68 0.83 5.32 16.17; F70 0.14 7.59 14.86"}, "run_times": ["search for an adatom's site with the learned potential PET-MAD and D3(BJ), 2 runs (72 atoms): 483 to 565 s each on 16 vCPUs (AMD EPYC, Intel Xeon).", "r²SCAN+rVV10 relaxation, with the learned potential PET-MAD choosing the steps, 17 runs (67 to 72 atoms): 163 to 1,195 s each on 16 vCPUs (AMD EPYC, AMD EPYC 9755, Intel Xeon).", "r²SCAN+rVV10 single point, with a search for lower electronic states, 26 runs (67 to 72 atoms): 543 to 1,966 s each on 16 vCPUs (AMD EPYC, AMD EPYC 9755, Intel Xeon, Intel Xeon 6975P-C).", "r²SCAN+rVV10 relaxations of a molecule in the DFT code, from several shapes and spins (5 atoms): 266 s on 8 vCPUs (AMD EPYC).", "starts for a second search with the learned potential PET-MAD and D3(BJ), 2 runs (72 atoms): 155 to 238 s each on 8 vCPUs (AMD EPYC, Intel Xeon).", "searches for saddles and their ends with a learned potential, and not DFT, 7 runs (72 atoms): 30 to 199 s each on one shared H100.", "single points on a second search's paths with the learned potential PET-MAD and D3(BJ), 2 runs (72 atoms): 65 to 69 s each on 4 vCPUs (Intel Xeon).", "search for the step's paths with the learned potential PET-MAD and D3(BJ), 2 runs (72 atoms): 1,372 to 1,698 s each on 16 vCPUs (AMD EPYC, Intel Xeon).", "r²SCAN+rVV10 search for saddles and their ends in the DFT code, with the learned potential PET-MAD choosing the steps, 2 runs (72 atoms): 11,382 to 13,263 s each on 16 vCPUs (AMD EPYC 9755, Intel Xeon).", "relaxations with the learned potential PET-MAD and D3(BJ) (67 atoms): 308 s on 8 vCPUs (AMD EPYC).", "r²SCAN+rVV10 relaxation of a molecule in the DFT code, with the learned potential PET-MAD choosing the steps, 2 runs (5 atoms): 28 to 47 s each on 8 vCPUs (AMD EPYC, Intel Xeon).", "r²SCAN+rVV10 single point of a molecule in the DFT code, with a search for lower electronic states, 2 runs (5 atoms): 33 to 35 s each on 8 vCPUs (AMD EPYC).", "rev-vdW-DF2 single point of a molecule in the DFT code, with a search for lower electronic states (5 atoms): 29 s on 8 vCPUs (Intel Xeon).", "RPBE single point of a molecule in the DFT code, with a search for lower electronic states (5 atoms): 15 s on 8 vCPUs (Intel Xeon).", "rev-vdW-DF2 single point, with a search for lower electronic states, 2 runs (72 atoms): 417 to 626 s each on 16 vCPUs (AMD EPYC 9755, Intel Xeon 6975P-C).", "RPBE single point, with a search for lower electronic states, 2 runs (72 atoms): 613 to 619 s each on 16 vCPUs (AMD EPYC 9755).", "rev-vdW-DF2 single points on 3 structures in the DFT code, with a search for lower electronic states (72 atoms): 1,206 s on 16 vCPUs (Intel Xeon 6975P-C).", "RPBE single points on 3 structures in the DFT code, with a search for lower electronic states (72 atoms): 1,523 s on 16 vCPUs (Intel Xeon).", "r²SCAN+rVV10 force constants by finite differences in the DFT code, 7 runs (67 to 72 atoms): 1,294 to 4,312 s each on 16 vCPUs (AMD EPYC, AMD EPYC 9755, Intel Xeon).", "r²SCAN+rVV10 force constants by finite differences in the DFT code (5 atoms): 156 s on 8 vCPUs (AMD EPYC).", "relaxations with a learned potential, and not DFT (72 atoms): 1 s on one shared H100.", "r²SCAN+rVV10 rough relaxation of a proposed saddle across its mode in the DFT code, with the learned potential PET-MAD choosing the steps, 18 runs (72 atoms): 147 to 450 s each on 16 vCPUs (AMD EPYC 9755).", "r²SCAN+rVV10 rough relaxation of a proposed minimum in the DFT code, with the learned potential PET-MAD choosing the steps, 15 runs (72 atoms): 163 to 438 s each on 16 vCPUs (AMD EPYC 9755).", "rev-vdW-DF2 single points on 6 structures in the DFT code, with a search for lower electronic states (72 atoms): 3,811 s on 16 vCPUs (AMD EPYC 9755).", "RPBE single points on 6 structures in the DFT code, with a search for lower electronic states (72 atoms): 4,237 s on 16 vCPUs (AMD EPYC 9755)."]}